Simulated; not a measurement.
{"formula": "Y3ScO", "space_group": "Pm-3m", "property": "optical response and colour of a metal", "method": {"name": "r²SCAN", "program": "dft", "known_error": "In our tests on 21 metals, its reflectance near 633 nm missed the measured one by 4 percentage points in the median, but by 19 to 28 in copper, TiN and AuAl₂, and in an earlier test by 38 in VN."}, "notes": ["The spectrum is that of independent particles, without local fields or spin–orbit coupling. The free electrons' damping isn't calculated, but taken as 0.1 eV. The transitions between bands are smeared by 0.1 eV, and their lifetimes, which would smooth peaks and dips, are left out.", "A reflectance is a flat surface's at normal incidence, and the colour is that of its mirror reflection in daylight. They and ε are means over polarisations. The film is free-standing and has that mean ε, and the sunlight is AM1.5G. The sphere is far smaller than the wavelength, and a value for a range is a mean over photon energy.", "These are the figures of the magnetic order that is given, and can change much with that order. The plasma energy and colour can be far off if the moments are false. Its magnetic order, with its orbitals, has less symmetry than the structure, and so adds to any difference between polarisations. Domains, or warmth, would average that part out.", "The lowest plasmon is taken as the first energy at which ε₁ rises through zero with an ε₂ under 2, or under 5 if that zero is sharp. The strongest peak of energy loss can lie far higher. Over 8 eV ε₁ often grazes zero, so the plasmon can be many eV wide, and another zero could have counted. Its energy hasn't been tested against measurement.", "The remaining notes are on the crystal's structure and ground state.", "r²SCAN can give a metal moments that are too large, or that the real one lacks, and can choose the wrong order."], "caution": "The crystal's structure or ground state is in some doubt; see the notes after the results.", "values": {"unscreened_plasma_energy_of_free_electrons_eV": 2.42, "lowest_plasmon_eV": 8.03, "interband_onset_eV": null, "reflectance_percent": {"450 nm": 47, "550 nm": 50, "633 nm": 49, "650 nm": 49}, "permittivity_at_633_nm": {"ε1": 0.06, "ε2": 15}, "interband_ε2": {"0.5 eV": 49, "0.75 eV": 35, "1 eV": 30, "1.25 eV": 23, "1.5 eV": 17, "2 eV": 15, "3 eV": 8.1, "5 eV": 3.6}, "colour_CIELAB": {"L*": 76, "a*": -2, "b*": 3, "C*": 3}, "sunlight_absorbed_by_an_opaque_piece_percent": 46, "daylight_through_a_10_nm_film_percent": 32, "width_of_hyperbolic_range_eV": null, "absorption_of_a_small_sphere_in_water_um2_per_um3": {"400 to 700 nm": 24, "700 to 1350 nm": 7.4}, "mean_interband_ε2_from_800_to_2500_nm": 30}, "structure": {"cell": {"a": 4.896}, "sites": [["Y", "3c", 0, 0.5, 0.5], ["Sc", "1a", 0, 0, 0], ["O", "1b", 0.5, 0.5, 0.5]], "relaxed_in": "r²SCAN", "starting_structure": "a calculated one from the Alexandria database"}, "ground_state": {"method": "r²SCAN", "program": "dft", "energy_above_hull_meV_per_atom": 97, "magnetic_order": "antiferromagnetic"}, "notes_on_the_results": {"notes": ["The free electrons' plasma energy is 2.42 eV (2.5 along a, 2.5 along b and 2.4 along c). The mean ε₁ first rises through zero at 0.71 eV, but with an ε₂ of 38 that is too damped to count as a plasmon. The lowest zero that is sharp, or has little loss, is the plasmon at 8.03 eV.", "Up to 8 eV, the mean ε₂ of the transitions between bands has a local peak of 4.4 at 6.4 eV. It is already over 1 at 0.3 eV, the lowest energy that is looked at, so no onset is given. A clear window, in which it stays under 1 just above the plasmon, is looked for only where the plasmon lies under 5 eV.", "At 633 nm, by axis, ε is −1.1 + 13i along a, −1.1 + 13i along b and 2.4 + 19i along c. Depending on the polarisation, the reflectance runs from 48 to 50%, a contrast of 2 points.", "Between 0.5 and 5 eV, a small sphere of it in water absorbs with its most prominent peak at 4.12 eV, where its cross-section for each volume is 87 μm² per μm³ and ε is −1.5 + 3.9i for the polarisation that absorbs most. The sphere's plasmon needs ε₁ near −3.5 and a small ε₂.", "From 0.43 eV to 1.35 eV, ε₁ is negative for one polarisation and positive for another, and that is the widest of several such stretches. But to count as hyperbolic it has to be larger in size than ε₂ in both, and no such range is 0.05 eV wide. Within that stretch it comes nearest at 1.07 eV, where ε is −8.7 + 28i along a and 9.0 + 29i along c.", "The order of its spins splits polarisations that the structure makes alike, so its contrast between polarisations and any hyperbolic range may owe something to that order, and aren't given as values.", "The remaining notes are on the crystal's structure and ground state.", "In its magnetic order, a distortion strains the crystal by up to 1.4%, which is averaged out in the structure that is given."]}, "run_times": {"this_property": ["r²SCAN single point with independent-particle optics (10 atoms, 384 k-points, 106 empty bands, spin-polarised): 6.2 min on 16 vCPUs (AMD EPYC)."]}}